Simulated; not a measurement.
{"defect": "interstitial H", "place": "1.7 Å into the amorphous HfO₂ from interface 2, the lower (110) face of GaAs under HfO₂", "stack": "HfO₂ on GaAs(110)", "series": ["interstitial H in a stack of HfO₂ on GaAs(110), by its depth at interface 2, the lower (110) face of GaAs under HfO₂"], "model": "The clean cell has 217 atoms and is 11.3 × 12.0 Å in the plane. It repeats 16 Å of GaAs and 11 Å of amorphous HfO₂, with no vacuum. The cell is a periodic stack of 16 Å of GaAs(110), at its own r²SCAN lattice in the plane, and 11 Å of amorphous HfO₂, of about 9.7 g/cm³. The channel's two faces have 10 As–Hf, 10 Ga–O, 2 Ga–H and 2 As–H bonds. The film has just enough oxygen to close every shell. The learned potentials NEP89 and PET-MAD melted the film and cooled it over about 160 ps, with restraints that kept the faces' chosen bonds, the layers and a small dipole, and kept it from crystallising. It was chosen from several such quenches for a clean gap and a weak field in the channel, in r²SCAN. r²SCAN made and undid 12 defects in it, to let it settle, and relaxed its atoms and its period. A real interface has many local structures, and this is only one model. Its faces' As was allowed to bond to the film's metal but not to O, which sets a large dipole. One As atom there is threefold. In HSE06 the film's bands, and probably its defects' levels with them, lie 1.1 eV lower against the channel than on a cation-terminated (001) face, and the barrier for electrons is 1.0 eV in place of 2.1.", "method": "Plane-wave PAW DFT in our DFT code, with waves that fade out about a cutoff of 510 eV and end at 561, the one k-point (¼, ¼, ¼) and 0.01 eV of Gaussian smearing. The meta-GGA r²SCAN and the screened hybrid HSE06 each relaxed all the atoms, at a fixed lattice. The learned potential PET-MAD, which knows no charge, relaxed 100 starts near this site and proposed 29 forms. Rough neutral single points, and then the relaxed states' orbitals, suggested which charges could be stable with the Fermi level between about -1.6 and 2.4 eV on HSE06's scale below. No charge past ±4 was tried, nor past ±2 in a cell that differs from the clean one only by an O atom or an added H. r²SCAN relaxed the likeliest forms, and some that were built by rule, with the charge +1, 0 or −1. In each charge that it held, it also relaxed any new form among the lowest two that another learned potential found from those forms and 32 or more distortions. That search had two rounds, whose starts and forms are counted together, repeats included. The second had more and other distortions, and handed up to twice as many forms to r²SCAN. HSE06 relaxed the lowest of them and further starts, with the charge +1, 0 or −1. Each charge's lowest state was then solved again, in every functional, with a free spin and a search for lower electronic states. A charge counts only if it stays at the defect. Its periodic images are removed by this study's own solution of Komsa and Pasquarello's model, with a Gaussian charge and a fitted dipole between layers of calculated permittivity, lined up at the far atoms. As a check, HSE06 relaxed each state again in a cell of twice the area, without that search. A layer's band edges are calculated apart, in the same functional on a k-mesh, and lined up by the potential at its inner atoms. They are the bulk material's, and lack a thin layer's confinement, though a monolayer's are those of the lone sheet. A crystal's have r²SCAN's shift from spin–orbit coupling, which nothing else has, and a glass's lie in the tails of its bands. No energy has vibrations or temperature.", "known_errors": "Against 10 measured levels of dangling bonds at Si and SiC under SiO₂, HSE06 was 0.58 eV off on average (28% of the gap). That failed our check, as it did no better between like cases than predicting no change. On Si its +1/0 levels were on average 0.31 eV too low (28%), and its 0/−1 levels 0.13 eV too high (12%). On SiC those of a C adatom over a second-layer C, which may not be the measured centre, were 2.01 eV too high (62%). Against 46 measured levels of main-group defects in bulk crystals, placed in the middle of such stacks' channels, HSE06 gave a value for 43, and was 0.13 eV off on average (7% of the gap). That missed our marks, but beat predicting no change between like cases. Against 24 measured levels of transition metals placed likewise, HSE06 was 0.18 eV off on average (13% of the gap). That passed our check. Against 9 measured levels in insulators, which are less surely assigned, HSE06 gave a value for 7, and was 0.54 eV off on average (8% of the insulator's calculated gap), mostly too low. That missed our marks, but beat predicting no change between like cases. Against 36 measured valence offsets at insulators, HSE06 was 0.73 eV off on average (36% of their size), mostly too low. That missed our marks, but beat predicting no change between like cases. HSE06's isotropic hyperfine couplings were a median of 22% from 9 measured ones. That missed our marks, but beat predicting no change between like cases. This stack's HSE06 barrier for holes from GaAs into amorphous HfO₂, as a mean over its interfaces, is 0.92 eV (38%) over the median of 3 laboratories' measurements, which span 0.8 eV. This stack's HSE06 barrier for electrons from the valence edge of GaAs into amorphous HfO₂, as a mean over its interfaces, is 1.04 eV (32%) under one laboratory's measurement. A 4×4 k-mesh moved r²SCAN's formation energies of seven defects by up to 0.03 eV (about 1%) in a stack on Si that is 12 Å wide, and a Si vacancy's by 0.18 eV (about 5%) in one of 11 Å. The search for forms had one round unless the method says two, and it can miss a lower one, above all in a glass. After one round, a harder search put some charge over 0.1 eV lower in r²SCAN in 18 of 70 random defects, by 0.55 eV on average (19% of those formation energies) and up to 1.3. After two, a third round did so in 8 of 50 others, by 0.47 eV on average (23% of those formation energies) and up to 1.0. A state with fewer than two unpaired electrons had our DFT code's light search for lower electronic states, and its standard one lowered none of 180 such states. In 139 defects, VASP's r²SCAN levels on the same structures differed by 0.02 eV on average (0.8% of the first layer's HSE06 gap).", "notes": ["In charge 0 the atoms ended in different forms in HSE06 and r²SCAN, so part of their difference is one of structure.", "In HSE06's charge 0 the H is no atom or hydride, but still a proton on an anion, and each electron beyond charge +1 lies on the stack's own atoms beside it.", "The defect may have further levels in its own layer's wider gap, since a charge whose orbital lies in the bands of GaAs can't be kept on it here.", "In charge −1 it lies 0.4 Å into the GaAs from interface 2, the lower (110) face of GaAs under HfO₂.", "At a level outside the gap of GaAs, one of the two charges would in time give its carrier to those bands. It stays at the defect here, since this thin cell's gap is wider or its own atoms hold it."], "conventions": "Edges, levels and orbitals count from each functional's own valence edge of GaAs, where that layer comes nearest to the defect. A formation energy has the Fermi level there, and exchanges atoms with H₂ molecules. Atoms keep their numbers in the clean stack. The near atoms' places count from the defect's centre, with z across the layers. Each is at its periodic image nearest that, so a bond may cross the cell's edge. An IAO charge is an atom's charge in our DFT code's intrinsic atomic orbitals. A distortion includes any shift of whole layers against each other, which so small a cell can exaggerate.", "band_edges_eV": {"HSE06": {"GaAs": {"valence": 0.0, "conduction": 1.25}, "amorphous HfO₂": {"valence": -3.12, "conduction": 2.43}}, "HISS": {"GaAs": {"valence": 0.0, "conduction": 1.62}, "amorphous HfO₂": {"valence": -3.55, "conduction": 2.81}}, "TASK": {"GaAs": {"valence": 0.0, "conduction": 1.56}, "amorphous HfO₂": {"valence": -2.76, "conduction": 2.56}}, "r²SCAN": {"GaAs": {"valence": 0.0, "conduction": 0.85}, "amorphous HfO₂": {"valence": -2.58, "conduction": 1.86}}, "G₀W₀ from HSE06, in the bulk crystal, on HSE06's scale, with no like correction to the defect's levels": {"known_error": "G₀W₀'s edges aren't shown to be better than the hybrids'. It has no vertex terms or vibrations, its gap of Si is 1.41 eV, or 26% over the 1.12 measured at room temperature, and a start from r²SCAN made seven crystals' gaps 6 to 15% narrower.", "GaAs": {"valence": -0.58, "conduction": 0.91}}}, "lowest held charges as the Fermi level rises through the gap of GaAs": {"HSE06": ["+1", "−1"], "HISS": ["+1", "−1"], "TASK": ["+1", "−1"], "r²SCAN": ["+1", "−1"]}, "charge_transition_levels": [{"charges": "+1/0", "eV": {"HSE06": 1.56, "HISS": 1.75, "TASK": 1.65, "r²SCAN": 1.24}, "against GaAs": {"over the conduction edge": ["HSE06", "HISS", "TASK", "r²SCAN"]}, "in_HSE06": {"both_charges_can_be_the_lowest": false, "mass_weighted_distortion_angstrom_root_u": 5.5, "that without the shift of the whole GaAs against the rest": 4.9, "from the edges of GaAs, eV": {"over_valence": 1.56, "under_conduction": -0.31}, "from the edges of amorphous HfO₂, eV": {"over_valence": 4.68, "under_conduction": 0.87}, "at the fixed atoms of charge 0": {"vertical_level_eV": 0.92, "relaxation_energy_eV": 0.64}, "eV in a cell of twice the area": 1.55}}, {"charges": "+1/−1", "eV": {"HSE06": 0.89, "HISS": 1.09, "TASK": 0.68, "r²SCAN": 0.59}, "against GaAs": {"in the gap": ["HSE06", "HISS", "TASK", "r²SCAN"]}, "in_HSE06": {"both_charges_can_be_the_lowest": true, "mass_weighted_distortion_angstrom_root_u": 8.6, "that without the shift of the whole GaAs against the rest": 7.4, "note": "The two charges differ in their bonds, so the distortion and any relaxation energy include that rebonding, which may have a barrier.", "from the edges of GaAs, eV": {"over_valence": 0.89, "under_conduction": 0.36}, "from the edges of amorphous HfO₂, eV": {"over_valence": 4.01, "under_conduction": 1.54}, "eV in a cell of twice the area": 0.9}}, {"charges": "0/−1", "eV": {"HSE06": 0.22, "HISS": 0.42, "TASK": -0.29, "r²SCAN": -0.06}, "against GaAs": {"in the gap": ["HSE06", "HISS"], "under the valence edge": ["TASK", "r²SCAN"]}, "in_HSE06": {"both_charges_can_be_the_lowest": false, "mass_weighted_distortion_angstrom_root_u": 7.1, "that without the shift of the whole GaAs against the rest": 6.4, "note": "The two charges differ in their bonds, so the distortion and any relaxation energy include that rebonding, which may have a barrier.", "from the edges of GaAs, eV": {"over_valence": 0.22, "under_conduction": 1.03}, "from the edges of amorphous HfO₂, eV": {"over_valence": 3.34, "under_conduction": 2.21}, "eV in a cell of twice the area": 0.24}}], "U = E(q+1) + E(q−1) − 2E(q), in eV, by q": {"0": {"HSE06": -1.34, "HISS": -1.34, "TASK": -1.94, "r²SCAN": -1.3}}, "charge_states": [{"charge": "+1", "formation_energy_eV": {"HSE06": -0.58, "HISS": -0.8, "r²SCAN": -0.28}, "in_HSE06": {"net_spin_moment_mu_B": 0, "atoms": [{"atom": "H218", "bonds_angstrom": {"O107": 0.993}, "iao_charge": 0.38}, {"atom": "Ga8", "bonds_angstrom": {"As9": 2.419, "As7": 2.47, "As20": 2.501}, "bond_angles_degrees": [114.3, 116.2, 120.7], "iao_charge": 0.26, "iao_charge_in_the_clean_stack": 0.33}, {"atom": "O107", "bonds_angstrom": {"H218": 0.993, "Hf187": 2.116, "Hf149": 2.277}, "bond_angles_degrees": [99.5, 103.9, 109.5], "iao_charge": -0.75, "iao_charge_in_the_clean_stack": -0.75}], "new_bonds_angstrom": {"O107–H218": 0.99}, "broken_bonds_angstrom": {"Ga8–O107": 2.54}, "largest_move_of_a_host_atom_angstrom": {"within 5 Å": 0.4, "beyond": 0.09}, "included_correction_for_periodic_images_eV": 0.05, "near_atoms_angstrom": {"H218": [0.02, 0.03, 0.16], "O107": [-0.65, 0.73, 0.37], "O180": [1.07, -1.02, -0.62], "O186": [-1.7, -1.36, -1.27], "O197": [-0.3, 0.47, -2.46], "Hf149": [-2.08, 0.67, -1.4], "O215": [1.89, 1.74, -0.37], "Hf187": [0.21, 2.64, 0.07], "Hf117": [0.05, -1.61, -2.46], "Hf205": [2.68, -0.1, -1.54], "Ga8": [-1.44, 0.26, 2.73], "Hf127": [1.69, -2.87, 0.13], "O146": [-1.77, 2.75, -0.79], "O144": [0.43, -3.36, -1.47], "O132": [-3.68, 1.02, -0.28], "As9": [-2.56, -1.83, 2.28], "O193": [1.89, -1.22, -3.17], "As7": [-2.65, 2.41, 2.5], "As20": [0.26, 0.23, 4.57]}}, "change of HSE06's formation energy in a cell of twice the area, eV": 0.01, "higher_forms_without_the_electronic_search": {"HSE06": [{"eV_higher": 0.17, "net_spin_moment_mu_B": 0, "new_bonds_angstrom": {"O180–H218": 1.01}}], "r²SCAN": [{"eV_higher": 0.14, "net_spin_moment_mu_B": 0, "new_bonds_angstrom": {"O180–H218": 1.02}}, {"eV_higher": 0.25, "net_spin_moment_mu_B": 0, "new_bonds_angstrom": {"O215–H218": 0.97}, "broken_bonds_angstrom": {"Hf205–O215": 3.18}}, {"eV_higher": 0.52, "net_spin_moment_mu_B": 0, "new_bonds_angstrom": {"As1–H218": 1.51, "Hf214–H218": 2.44}, "broken_bonds_angstrom": {"Hf205–O215": 3.31}}, {"eV_higher": 1.23, "net_spin_moment_mu_B": 0, "new_bonds_angstrom": {"Ga8–H218": 1.66, "As9–As20": 2.55, "Hf187–H218": 2.25}, "broken_bonds_angstrom": {"Ga8–As20": 3.28}}]}}, {"charge": "0", "formation_energy_eV": {"HSE06": 0.98, "HISS": 0.95, "r²SCAN": 0.96}, "in_HSE06": {"net_spin_moment_mu_B": 1, "atoms": [{"atom": "H218", "bonds_angstrom": {"O107": 0.994}, "iao_charge": 0.38}, {"atom": "Ga8", "bonds_angstrom": {"As20": 2.49, "As9": 2.492, "As7": 2.557}, "bond_angles_degrees": [108.0, 112.4, 115.5], "iao_charge": -0.03, "iao_charge_in_the_clean_stack": 0.33}, {"atom": "O107", "bonds_angstrom": {"H218": 0.994, "Hf187": 2.068, "Hf149": 2.119}, "bond_angles_degrees": [106.8, 110.8, 112.3], "iao_charge": -0.71, "iao_charge_in_the_clean_stack": -0.75}], "new_bonds_angstrom": {"O107–H218": 0.99}, "broken_bonds_angstrom": {"Ga8–O107": 2.61}, "largest_move_of_a_host_atom_angstrom": {"within 5 Å": 0.47, "beyond": 0.19}, "hirshfeld_spins": {"Ga8": 0.34, "As20": 0.09, "Hf187": 0.09, "As7": 0.07}, "hyperfine_couplings_MHz": [{"atom": "Ga8", "isotope": "Ga-69", "isotropic": 1788.0, "principal_values": [1714.5, 1721.8, 1927.6]}, {"atom": "As20", "isotope": "As-75", "isotropic": 235.3, "principal_values": [209.0, 214.8, 281.9]}, {"atom": "Ga34", "isotope": "Ga-69", "isotropic": 170.5, "principal_values": [161.8, 164.1, 185.5]}, {"atom": "As7", "isotope": "As-75", "isotropic": 124.8, "principal_values": [107.4, 109.6, 157.5]}], "localised_orbitals": [{"eV": 0.99, "spin": "up", "filling": 1.0, "share_on_the_near_atoms": 0.5, "largest_shares": {"Ga8": 0.31, "As20": 0.1, "As7": 0.07, "O107": 0.06}}], "included_correction_for_periodic_images_eV": -0.01, "near_atoms_angstrom": {"H218": [0.0, 0.0, 0.0], "O107": [-0.67, 0.72, 0.12], "O180": [1.05, -1.02, -0.66], "O186": [-1.72, -1.36, -1.33], "O215": [1.88, 1.74, -0.34], "O197": [-0.32, 0.45, -2.54], "Hf187": [0.18, 2.6, 0.12], "Hf149": [-2.1, 0.69, -1.45], "Ga8": [-1.07, 0.36, 2.68], "Hf117": [0.03, -1.62, -2.49], "Hf205": [2.67, -0.1, -1.53], "Hf127": [1.67, -2.86, 0.13], "O146": [-1.81, 2.77, -0.8], "O144": [0.4, -3.36, -1.47], "As9": [-2.44, -1.69, 2.32], "O132": [-3.69, 1.01, -0.31], "O193": [1.89, -1.23, -3.19], "As7": [-2.61, 2.39, 2.5], "As20": [0.3, 0.23, 4.76]}}, "change of HSE06's formation energy in a cell of twice the area, eV": 0.0, "higher_forms_without_the_electronic_search": {"HSE06": [{"eV_higher": 0.08, "net_spin_moment_mu_B": 1, "new_bonds_angstrom": {"Ga8–H218": 1.75, "Hf187–H218": 2.06}}], "r²SCAN": [{"eV_higher": 0.03, "net_spin_moment_mu_B": 1, "new_bonds_angstrom": {"O107–H218": 1.0}, "broken_bonds_angstrom": {"Ga8–O107": 2.59}}, {"eV_higher": 0.26, "net_spin_moment_mu_B": 1, "new_bonds_angstrom": {"Hf187–H218": 2.06}}, {"eV_higher": 0.44, "net_spin_moment_mu_B": 1, "new_bonds_angstrom": {"As7–Hf187": 3.35, "O215–H218": 0.97}, "broken_bonds_angstrom": {"Hf205–O215": 3.14}}]}}, {"charge": "−1", "formation_energy_eV": {"HSE06": 1.19, "HISS": 1.37, "r²SCAN": 0.9}, "in_HSE06": {"net_spin_moment_mu_B": 0, "atoms": [{"atom": "H218", "bonds_angstrom": {"Ga8": 1.837, "Hf187": 2.015}, "bond_angles_degrees": [108.0], "iao_charge": -0.23}], "new_bonds_angstrom": {"Ga8–H218": 1.84, "Hf187–H218": 2.01}, "largest_move_of_a_host_atom_angstrom": {"within 5 Å": 0.37, "beyond": 0.12}, "included_correction_for_periodic_images_eV": 0.05, "near_atoms_angstrom": {"O107": [-0.88, 0.75, 0.32], "O180": [1.09, -1.08, -0.66], "Hf187": [0.14, 2.46, 0.21], "O197": [-0.32, 0.46, -2.46], "Hf149": [-2.06, 0.66, -1.32], "O215": [1.88, 1.7, -0.34], "O186": [-1.74, -1.39, -1.3], "Ga8": [-1.11, 0.57, 2.35], "H218": [0.24, 1.79, 2.11], "Hf117": [0.04, -1.62, -2.41], "Hf205": [2.65, -0.09, -1.51], "Hf127": [1.69, -2.88, 0.13], "O146": [-1.85, 2.81, -0.79], "As9": [-2.38, -1.64, 2.26], "O144": [0.4, -3.39, -1.47], "O132": [-3.73, 1.02, -0.29], "O193": [1.88, -1.23, -3.18]}}, "change of HSE06's formation energy in a cell of twice the area, eV": 0.02, "higher_forms_without_the_electronic_search": {"r²SCAN": [{"eV_higher": 0.11, "net_spin_moment_mu_B": 0, "new_bonds_angstrom": {"Ga10–H218": 1.79, "Hf127–H218": 2.02}}, {"eV_higher": 0.35, "net_spin_moment_mu_B": 0, "new_bonds_angstrom": {"Ga8–H218": 1.72, "Hf127–H218": 2.22}, "broken_bonds_angstrom": {"As7–Ga8": 3.12}}, {"eV_higher": 0.5, "net_spin_moment_mu_B": 0, "new_bonds_angstrom": {"Hf187–H218": 1.92, "Hf214–H218": 2.01}}, {"eV_higher": 0.8, "net_spin_moment_mu_B": 0, "new_bonds_angstrom": {"O116–Hf195": 2.3, "Hf141–O209": 2.08, "Hf184–H218": 1.96, "Hf205–H218": 2.01}}, {"eV_higher": 0.84, "net_spin_moment_mu_B": 0, "new_bonds_angstrom": {"As1–Hf187": 3.01, "Ga2–H218": 1.61, "Hf214–H218": 2.31}, "broken_bonds_angstrom": {"As1–Ga2": 3.56}}, {"eV_higher": 1.22, "net_spin_moment_mu_B": 0, "new_bonds_angstrom": {"O107–H218": 1.0}, "broken_bonds_angstrom": {"Ga8–O107": 2.55}}, {"eV_higher": 1.54, "net_spin_moment_mu_B": 0, "new_bonds_angstrom": {"Ga2–H218": 1.63, "Hf205–H218": 2.09}, "broken_bonds_angstrom": {"Ga2–As14": 3.29}}, {"eV_higher": 1.68, "net_spin_moment_mu_B": 0, "new_bonds_angstrom": {"As7–Hf187": 3.22, "O215–H218": 0.97}, "broken_bonds_angstrom": {"Ga8–O107": 2.41, "Hf205–O215": 3.12}}]}}], "agreement_of_the_functionals": {"formation_energies_of_one_sign": "3 of 3"}, "run_times": ["r²SCAN relaxation in our DFT code, 23 runs (217 to 218 atoms): 143 to 2,395 s each on 16 vCPUs (AMD EPYC, AMD EPYC 9755, Intel Xeon, Intel Xeon 6975P-C).", "search of the defect's forms with the learned potential PET-MAD, 2 runs (218 atoms): 324 to 696 s each on 16 vCPUs (AMD EPYC).", "r²SCAN single point with a search for lower states in our DFT code, 4 runs (217 to 218 atoms): 269 to 395 s each on 32 vCPUs (AMD EPYC, AMD EPYC 9755, Intel Xeon).", "r²SCAN rough single points on the proposed forms in our DFT code, 8 runs (218 atoms): 54 to 471 s each on 16 vCPUs (AMD EPYC, AMD EPYC 9755, Intel Xeon).", "r²SCAN relaxation in our DFT code, 7 runs (218 atoms): 216 to 2,380 s each on 32 vCPUs (AMD EPYC, AMD EPYC 9755, Intel Xeon).", "relaxations with a learned potential, and not DFT, 6 runs (218 atoms): 6 to 17 s each on one shared H100.", "HSE06 relaxation in our DFT code, 6 runs (217 to 218 atoms): 416 to 1,680 s each on 32 vCPUs (AMD EPYC, Intel Xeon).", "HSE06 single point with a search for lower states in our DFT code, 5 runs (217 to 218 atoms): 71 to 83 s each on one H100.", "HISS single point with a search for lower states in our DFT code, 3 runs (218 atoms): 92 to 108 s each on one H100.", "HISS single point with a search for lower states in our DFT code (217 atoms): 97 s on one H200.", "TASK single point with a search for lower states in our DFT code, 3 runs (218 atoms): 20 to 22 s each on one H100.", "TASK single point with a search for lower states in our DFT code (217 atoms): 24 s on one H200.", "HSE06 relaxation in our DFT code (434 atoms): 2,775 s on 60 vCPUs (AMD EPYC).", "HSE06 relaxation in our DFT code, 3 runs (435 atoms): 77 to 164 s each on one H100."]}